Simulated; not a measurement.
{"formula": "C28H26N2O4Ti", "space_group": "C2", "property": "spin–orbit splittings at the band edges", "method": {"name": "r²SCAN with spin–orbit coupling", "program": "dft", "known_error": "In our tests on 11 semiconductors with no atom heavier than tellurium, r²SCAN's split-off energies were typically 5% under the measured ones (in Carrier and Wei, arXiv:cond-mat/0403409), while its gaps are usually too narrow, and its spin splittings have had only one test against measurement (Sakano et al., arXiv:1205.3005)."}, "notes": ["The bands, and so the gap, were made self-consistent with spin–orbit coupling, with no atom moved.", "Coordinates of k are in the reciprocal axes of the conventional cell."], "caution": "The crystal's structure or ground state is in some doubt; see the notes after the results.", "values": {"r²SCAN_gap_without_the_coupling_eV": 1.84, "r²SCAN_gap_with_the_coupling_eV": 1.84, "valence_top_at": "zone-boundary point k = (0, 0, 0.5)", "conduction_bottom_at": "zone-boundary point k = (1, 0, 0)", "valence_spin_splitting_meV": 0, "valence_spin_splitting_coefficient_α_eV_Å": "under 0.05", "conduction_spin_splitting_meV": 0, "conduction_spin_splitting_coefficient_α_eV_Å": "under 0.05"}, "structure": {"cell": {"a": 24.981, "b": 7.294, "c": 6.299, "beta": 99.2}, "sites": [["N", "4c", 0.0262, 0.0042, 0.2229], ["H", "4c", 0.015, 0.5011, 0.6941], ["H", "4c", 0.0474, 0.832, 0.5777], ["H", "4c", 0.0578, 0.4499, 0.1121], ["H", "4c", 0.0929, 0.132, 0.8184], ["H", "4c", 0.1137, 0.7505, 0.2488], ["H", "4c", 0.1256, 0.0856, 0.0828], ["H", "4c", 0.1281, 0.5139, 0.5815], ["H", "4c", 0.1462, 0.1607, 0.5428], ["H", "4c", 0.1755, 0.6946, 0.5604], ["H", "4c", 0.1974, 0.4897, 0.7011], ["H", "4c", 0.211, 0.8593, 0.1102], ["H", "4c", 0.2014, 0.3343, 0.0214], ["H", "4c", 0.2327, 0.1327, 0.4098], ["Ti", "2a", 0, 0.8146, 0], ["C", "4c", 0.0407, 0.1373, 0.3251], ["C", "4c", 0.04, 0.597, 0.7963], ["C", "4c", 0.0579, 0.7698, 0.7345], ["C", "4c", 0.0627, 0.5691, 0.0157], ["C", "4c", 0.0901, 0.8521, 0.9142], ["C", "4c", 0.0929, 0.7261, 0.0874], ["C", "4c", 0.1185, 0.0327, 0.9179], ["C", "4c", 0.172, 0.0133, 0.8359], ["C", "4c", 0.1698, 0.5459, 0.5646], ["C", "4c", 0.1792, 0.0869, 0.6389], ["C", "4c", 0.2155, 0.9202, 0.9567], ["C", "4c", 0.2285, 0.0725, 0.5631], ["C", "4c", 0.2282, 0.483, 0.3121], ["C", "4c", 0.2352, 0.4055, 0.1153], ["O", "4c", 0.0555, 0.2704, 0.4279], ["O", "4c", 0.1783, 0.4628, 0.3681]], "relaxed_in": "r²SCAN+rVV10", "starting_structure": "a measured one from the Crystallography Open Database"}, "ground_state": {"method": "r²SCAN+rVV10", "program": "dft", "energy_above_hull_meV_per_atom": 226, "magnetic_order": "none"}, "notes_on_the_results": {"notes": ["Without the coupling, neither edge is a threefold level that lies clear of the other bands, so no split-off energy is given.", "Spins at the valence edge: the band's two branches lie within 1 meV of each other. Near the zone-boundary point k = (0, 0, 0.5) they have no splitting that is linear in k, or one with a coefficient under 0.05 eV Å.", "Spins at the conduction edge: the band's two branches lie within 1 meV of each other. Near the zone-boundary point k = (1, 0, 0) they have no splitting that is linear in k, or one with a coefficient under 0.05 eV Å.", "The remaining notes are on the crystal's structure and ground state.", "In our tests on crystals of molecules, so narrow a gap in r²SCAN+rVV10 was typically 25 to 40% narrower than HSE06's."]}, "run_times": {"this_property": ["r²SCAN single point, 2 runs (61 atoms): 15 s (20 k-points) and 26 s (75 k-points) on 16 vCPUs (AMD EPYC).", "r²SCAN single point with band energies, 3 runs (61 atoms, 20 k-points): from 23 s (bands at 37 k-points) to 27 s (bands at 67 k-points) on 16 vCPUs (AMD EPYC), summing to 76 s.", "r²SCAN+SOC single point with band energies (61 atoms, 20 k-points, with a search for the band edges over many further k-points): 1.8 min on 16 vCPUs (AMD EPYC).", "Together these used 59 vCPU-minutes."]}}